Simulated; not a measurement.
{"formula": "InVO4", "space_group": "Cmcm", "property": "vacancy", "of": {"defect": "O vacancy", "site": ["O", "8f", 0, 0.248, 0.0458], "charge": 0}, "method": {"name": "r²SCAN supercell, relaxed in a fixed cell", "program": "dft", "known_error": "In 25 pure metals the vacancy's energy was 0.3 eV from the measured one on average and up to 1.1 eV off, and O's in twelve oxides 0.8 eV and up to 1.9; no alloy or metallic compound was checked, and of magnetic compounds only two oxides, whose O vacancies were 0.3 and 0.9 eV too high."}, "notes": ["It is in a supercell of 96 atoms that repeats every 11.5 Å.", "In the compound the chemical potential of O is at most its element's, and wherever it is lower, the vacancy costs less by as much.", "Only the neutral defect was calculated, though in a crystal with a gap a charged one may cost less.", "An element's sites are numbered in the order in which the structure lists them.", "The remaining notes are on the crystal's structure and ground state.", "In our tests on thirteen oxides of pentavalent V, the gap in r²SCAN was from 13% narrower than the measured one to 30% wider, and more often wider."], "values": {"formation_energy_with_its_atom_put_in_its_element_eV": 4.58, "the_same_with_no_atom_moved_eV": 4.93, "element_as": "O₂ molecules", "change_of_net_moment_muB": 0.0}, "structure": {"cell": {"a": 5.745, "b": 8.523, "c": 6.645}, "sites": [["In", "4a", 0, 0, 0], ["V", "4c", 0, 0.3599, 0.25], ["O", "8f", 0, 0.248, 0.0458], ["O", "8g", 0.2431, 0.9752, 0.25]], "relaxed_in": "r²SCAN", "starting_structure": "a measured one from the Crystallography Open Database"}, "ground_state": {"method": "r²SCAN", "program": "dft", "energy_above_hull_meV_per_atom": 0, "magnetic_order": "none"}, "notes_on_the_results": {"notes": ["Of the sites that DFT relaxed, the cheapest is O1.", "Relaxing moves the nearest atom, V, by 0.05 Å inwards. The only distance that shortens by 0.4 Å or more, to under 3.6 Å, is In–V, from 3.49 to 3.01 Å.", "The crystal's gap in r²SCAN is 3.60 eV, and the vacancy leaves 2.0 electrons in it, about 1.5 eV above the valence band. Its empty levels lie down to about 0.2 eV under the conduction band.", "A learned potential (PET-OMat) gave DFT its first guess. It also pushed the atoms around this vacancy to look for other minima, and the lowest that it reached in that way led DFT to the same energy as another starting structure. From the undistorted crystal, DFT reached the same energy. A further site was relaxed only with that potential, which can't rule out O2."]}, "run_times": {"this_property": ["The learned potential PET-OMat, relaxations of a supercell with a vacancy (95 atoms, 2 defect positions): 2.1 min on 16 vCPUs (Intel Xeon).", "r²SCAN relaxation in a fixed cell, 4 runs (8 k-points): from 2.6 min (96 atoms, 5 steps) to 8.2 min (95 atoms, 10 steps) on 16 vCPUs (AMD EPYC), summing to 19 min.", "r²SCAN single point, 8 runs (95 atoms): from 27 s (8 k-points) to 7.6 min (8 k-points, spin-polarised) on 16 vCPUs, summing to 27 min.", "r²SCAN single point, 2 runs (12 atoms): 7 s (64 k-points) and 12 s (128 k-points) on 4 vCPUs (AMD EPYC).", "Together these used 13 vCPU-hours.", "Its runs, timed or not, include those on the perfect crystal, but not any shared ones behind its element's energy."]}}